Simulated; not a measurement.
{"formula": "Cs4AgBr3", "space_group": "Cmmm", "property": "effective masses", "method": {"name": "r²SCAN+rVV10 without spin–orbit coupling or phonons, as the bare bands' conductivity masses, averaged over each edge's carriers at 300 K", "program": "The DFT code and BoltzTraP2 26.3.1", "known_error": "We have no test on bands as narrow as its holes', whose masses depend strongly on the functional, and whose real carriers often hop as small polarons, while in our tests the electrons' masses of 12 semiconductors were 8% off HSE06's."}, "notes": ["A carrier's mass is the harmonic mean over directions.", "The distance to the next band is the least at one k-point, among the states within 0.1 eV of the edge.", "Values are capped at 50 mₑ. A heavier mass is only rough, and the interpolation's noise can make it far too light.", "Coordinates of k are in the reciprocal axes of the conventional cell.", "The remaining notes are on the crystal's structure and ground state.", "r²SCAN+rVV10 puts Cu's and Ag's filled d levels too high, so such a compound's gap is typically 1 to 2 eV too narrow, and can close."], "structure": {"cell": {"a": 10.33, "b": 14.549, "c": 5.127}, "sites": [["Cs", "4g", 0.2434, 0, 0], ["Cs", "4j", 0, 0.2474, 0.5], ["Ag", "2c", 0.5, 0, 0.5], ["Br", "2d", 0, 0, 0.5], ["Br", "4e", 0.25, 0.25, 0]], "relaxed_in": "r²SCAN+rVV10", "starting_structure": "a calculated one from the Alexandria database"}, "values": {"electron_mass_mₑ": 0.7, "electron_masses_by_direction_mₑ": {"along a": 0.49, "along c": 0.58, "along b": 1.9}, "electron_density_of_states_mass_mₑ": 1.2, "effective_density_of_conduction_states_at_300_K_per_cm3": 3.2e+19, "conduction_bottom_at": "zone-boundary point k = (0.5, 0.5, 0)", "distance_to_the_next_conduction_band_eV": 0.41, "hole_mass_mₑ": 3.4, "hole_masses_by_direction_mₑ": {"along c": 1.3, "along b": 13, "along a": "over 50"}, "hole_density_of_states_mass_mₑ": 5.8, "effective_density_of_valence_states_at_300_K_per_cm3": 3.5e+20, "valence_top_at": "zone-boundary point k = (0.5, 0.5, 0.5)", "distance_to_the_next_valence_band_eV": 2.28}, "ground_state": {"method": "r²SCAN+rVV10", "program": "dft", "energy_above_hull_meV_per_atom": 96, "magnetic_order": "none"}, "notes_on_the_results": {"notes": ["Holes, whose edge lies at the zone-boundary point k = (0.5, 0.5, 0.5): 1.26 mₑ along c, 12.8 along b and 90 along a, with a harmonic mean of 3.41. Their density-of-states mass, with all bands and valleys, is 5.81 mₑ. At the edge's own wavevector, the next band lies 2.54 eV lower. Among the states within 0.1 eV of the edge, that vertical distance falls to about 2.28 eV."]}, "run_times": {"this_property": ["r²SCAN+rVV10 single point with band energies, 2 runs (8 atoms, 32 k-points): 13 s (bands at 14 k-points) and 17 s (bands at 33 k-points) on 4 vCPUs (Intel Xeon).", "r²SCAN+rVV10 single point with band energies, 4 runs (8 atoms, 32 k-points): from 12 s (bands at 252 k-points) to 21 s (bands at 320 k-points) on 16 vCPUs (Intel Xeon), summing to 67 s.", "BoltzTraP2, band interpolation and Boltzmann transport (8 atoms, 3 bands, 450 irreducible k-points): 7 s on 4 vCPUs (AMD EPYC).", "Together these used 20 vCPU-minutes."]}}